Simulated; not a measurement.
{"step": "a step that breaks H254–H255 and forms Si114–H254, Si163–H254 and N224–H255, which the search gave in place of Si–N + H₂ → Si–H + H–N", "site": "one of the stack's own Si–N bonds", "place": "1.8 Å into the amorphous Si₃N₄ from interface 1, Si(001) under Si₃N₄", "stack": "Si₃N₄ on Si(001)", "model": "The clean cell has 253 atoms and is 11.5 × 11.5 Å in the plane. It repeats 19 Å of Si and 10 Å of amorphous Si₃N₄, with no vacuum. In the plane the Si has r²SCAN's lattice constant (a = 5.444 Å). The film is one small network of about 2.9 g/cm³, which stands in for the glass. 12% of its atoms are H, which its band edges and permittivity leave out. The channel's atoms with one, two and three bonds to N number 1, 6 and 2 at interface 1, and 2, 5 and 3 at interface 2. The cell has one twofold N atom and one fourfold N atom. The cell is one of 48 networks that were annealed by switching bonds under a model of springs, with 18 H atoms on chosen sorts of site. The learned potential PET-MAD relaxed the lowest, and r²SCAN chose among eight for a low energy, a clean gap, a small field in the channel and a usual density. The cell was aged until 47 anneals and pushes with PET-MAD proposed nothing that r²SCAN put 0.01 eV lower. r²SCAN then relaxed its atoms and its period. A real interface has many local structures, and this is only one.", "method": "Plane-wave PAW DFT in our DFT code, with waves that fade out about a cutoff of 510 eV and end at 561, the one k-point (¼, ¼, ¼) and 0.01 eV of Gaussian smearing. A model of springs sketched routes for this step, with its possible partners and the sides from which they meet. PET-MAD and another learned potential followed those, and proposed 2 routes. The meta-GGA r²SCAN took a single point at each one's top, and relaxed the ends of each, with all atoms free in a fixed lattice. It ran a climbing-image nudged elastic band of five inner images on 1 of them. The screened hybrid HSE06 then relaxed that route's ends and band again. The values in the double range-separated hybrid HISS are single points on HSE06's structures. The values in r²SCAN+rVV10 and the GGA RPBE are single points on r²SCAN's structures. The periodic images of each stage's fitted dipole are removed by this study's own model of layered dielectrics. Every functional's start, top and end were solved with a search for lower electronic states. This is one step at one site of one model, and another mechanism can be lower. The energies have no vibrations, tunnelling or temperature.", "known_errors": "Against 10 measured activation energies of H₂'s reaction with dangling bonds and of the H's loss, with zero-point terms, HSE06 was 0.35 eV off on average (16% of their size). That missed our marks, but beat predicting no change between like cases. The others' mean misses were: HISS 0.36 eV (17%), r²SCAN 0.39 eV (18%). At the Si and Ge of a channel, its barriers counted from H₂ in the gas were on average 0.33 eV too low (21%), and its energies to free an H atom 0.48 eV too high (18%). Some of the measured barriers count from H₂ dissolved in the oxide, which could move that first error by 0.1 eV (6%) either way. Those are all in Si, SiGe, SiC or SiO₂, and no other material's, passivant's or step's energy was checked. In 162 cases drawn at random, a wider search from another seed found a top over 0.1 eV lower in r²SCAN for 11, by up to 1.05 eV (65% of its barrier). In 124 cases, VASP's r²SCAN barrier on the same structures differed by 0.01 eV on average (0.9%).", "notes": ["The path was begun for the named step, so a more direct one between these ends can be much lower.", "In HSE06 and r²SCAN the step between the relaxed ends differs from its name, as Si163–N224 is bonded at both ends and Si114–H254 also forms."], "conventions": "The reaction energy is the end's less the start's. Each is this route's own local minimum, with the reactants or the products side by side, and their lowest form can lie well under it. Atoms keep their numbers in the clean stack, but for added ones and the site's own H, which follow those, and z runs across the layers. Each near atom is given in one periodic image, so a bond may cross the cell's edge. An IAO charge is an atom's charge in our DFT code's intrinsic atomic orbitals.", "bonds_in_HSE06": {"broken": ["H254–H255"], "formed": ["Si114–H254", "Si163–H254", "N224–H255"]}, "barrier_eV": {"HSE06": 1.56, "HISS": 1.75, "r²SCAN": 1.66, "r²SCAN+rVV10": 1.67, "RPBE": 1.52}, "reverse_barrier_eV": {"HSE06": 0.59, "HISS": 0.69, "r²SCAN": 0.57, "r²SCAN+rVV10": 0.54, "RPBE": 0.51}, "reaction_energy_eV": {"HSE06": 0.97, "HISS": 1.06, "r²SCAN": 1.09, "r²SCAN+rVV10": 1.12, "RPBE": 1.01}, "eV over the neutral site alone and H₂ in the gas": {"start": {"HSE06": 0.27, "HISS": 0.22, "r²SCAN": 0.19, "r²SCAN+rVV10": 0.07, "RPBE": 0.54}, "top": {"HSE06": 1.83, "HISS": 1.98, "r²SCAN": 1.85, "r²SCAN+rVV10": 1.74, "RPBE": 2.07}, "end": {"HSE06": 1.25, "HISS": 1.28, "r²SCAN": 1.29, "r²SCAN+rVV10": 1.2, "RPBE": 1.56}}, "agreement_of_the_functionals": {"spread_of_the_barrier": "0.23 eV, or 15% of HSE06's barrier", "all_give_the_reaction_energy_one_sign": true}, "paths": {"HSE06": {"distance_along_it_angstrom": [0.0, 1.03, 3.17, 4.63, 6.44, 7.66, 9.01], "uncorrected_energy_eV": [0.0, 0.16, 0.49, 0.44, 1.07, 1.6, 0.99], "lengths_angstrom": {"Si114–H254": [4.14, 3.54, 3.52, 4.01, 2.93, 1.97, 1.57], "Si163–H254": [4.57, 4.01, 3.23, 2.94, 3.1, 3.1, 1.76], "N224–H255": [2.63, 2.31, 1.92, 1.04, 1.03, 1.03, 1.02], "H254–H255": [0.74, 0.74, 0.75, 1.54, 1.83, 2.14, 1.91]}}, "r²SCAN": {"distance_along_it_angstrom": [0.0, 1.11, 2.11, 3.06, 4.03, 4.75, 5.32], "uncorrected_energy_eV": [0.0, 0.18, 0.39, 0.56, 1.67, 1.19, 1.11], "lengths_angstrom": {"Si114–H254": [4.15, 3.48, 2.97, 2.56, 1.81, 1.53, 1.57], "Si163–H254": [4.55, 3.93, 3.47, 2.97, 2.48, 2.27, 1.76], "N224–H255": [2.61, 2.29, 2.12, 1.98, 1.23, 1.02, 1.02], "H254–H255": [0.74, 0.74, 0.74, 0.75, 1.09, 1.82, 1.92]}}}, "hydrogen's_vibrations_in_r²SCAN": {"moving_atoms_with_all_others_held": ["H254", "H255"], "harmonic_modes_per_cm": {"start": [289, 362, 434, 478, 557, 4372], "top": ["1204i", 701, 923, 1330, 1386, 1659], "end": [908, 1151, 1178, 1269, 1836, 3272], "H₂ in the gas": [4437]}, "zero_point_energy_to_add_eV": {"barrier": {"H": -0.031, "D": -0.022}, "top_over_H₂_in_the_gas": {"H": 0.1, "D": 0.07}, "reverse_barrier": {"H": -0.224, "D": -0.158}, "reaction_energy": {"H": 0.193, "D": 0.137}}}, "rates": {"about": "Estimates as (kT/h) exp(−barrier/kT), with any zero-point term above, and with no entropy or tunnelling. They are for atoms that already lie as at that end, so the supply of a reactant isn't in them. A barrier under 0.15 eV has none, nor has a path with no top between its ends, or an end that is held or that lies over a dip. The isotope ratio is from the harmonic partition functions of the modes above. An error of 0.1 eV is a factor of 18 at 125 °C, and of 6 at 400 °C.", "forward at 125 °C": {"log10_per_second": {"HSE06": -6.4, "HISS": -8.8, "r²SCAN": -7.7, "r²SCAN+rVV10": -7.8, "RPBE": -5.9}, "spread_in_decades": 2.9, "rate_over_that_with_D_for_every_moving_H": 2.4}, "forward at 400 °C": {"log10_per_second": {"HSE06": 1.7, "HISS": 0.3, "r²SCAN": 1.0, "r²SCAN+rVV10": 0.9, "RPBE": 2.0}, "spread_in_decades": 1.7, "rate_over_that_with_D_for_every_moving_H": 2.2}, "reverse at 125 °C": {"log10_per_second": {"HSE06": 8.3, "HISS": 7.0, "r²SCAN": 8.5, "r²SCAN+rVV10": 8.9, "RPBE": 9.3}, "spread_in_decades": 2.3, "rate_over_that_with_D_for_every_moving_H": 6.5}, "reverse at 400 °C": {"log10_per_second": {"HSE06": 10.4, "HISS": 9.7, "r²SCAN": 10.6, "r²SCAN+rVV10": 10.8, "RPBE": 11.0}, "spread_in_decades": 1.3, "rate_over_that_with_D_for_every_moving_H": 3.0}}, "electrons_in_HSE06": {"gap of Si, eV": 1.13, "start": {"iao_charges": {"H254": -0.01, "H255": 0.02, "Si163": 1.45, "N224": -1.14}}, "top": {"iao_charges": {"H254": -0.27, "H255": 0.33, "Si163": 1.46, "N224": -0.95}}, "end": {"iao_charges": {"H254": -0.23, "H255": 0.33, "Si163": 1.4, "N224": -0.94}}}, "ends_in_HSE06": {"start": [{"atom": "H254", "bonds_angstrom": {"H255": 0.745}}, {"atom": "H255", "bonds_angstrom": {"H254": 0.745}}, {"atom": "Si163", "bonds_angstrom": {"N224": 1.698, "N143": 1.727, "N245": 1.743, "N222": 1.784}, "bond_angles_degrees": [102.4, 104.4, 109.8, 110.0, 114.5, 116.2]}, {"atom": "N224", "bonds_angstrom": {"Si163": 1.698, "Si191": 1.727, "Si192": 1.734}, "bond_angles_degrees": [91.4, 110.4, 140.0]}], "end": [{"atom": "H254", "bonds_angstrom": {"Si114": 1.569, "Si163": 1.762}, "bond_angles_degrees": [101.7]}, {"atom": "H255", "bonds_angstrom": {"N224": 1.021}}, {"atom": "Si163", "bonds_angstrom": {"N245": 1.735, "N143": 1.759, "H254": 1.762, "N222": 1.771, "N224": 1.81}}, {"atom": "N224", "bonds_angstrom": {"H255": 1.021, "Si163": 1.81, "Si192": 1.816, "Si191": 1.821}, "bond_angles_degrees": [90.1, 99.8, 106.0, 106.5, 107.0, 143.1]}]}, "near_atoms_in_HSE06_angstrom": {"start": {"H255": [-0.31, -1.56, -0.62], "N224": [0.88, 0.42, 0.63], "H254": [-0.16, -2.25, -0.83], "Si192": [0.66, -0.48, 2.09], "Si163": [1.14, 2.02, 0.12], "Si191": [2.2, -0.58, 0.15], "N206": [-1.05, -0.7, 2.29], "N248": [2.09, -0.72, -1.62], "N242": [1.78, -1.71, 1.45], "N245": [-0.21, 2.82, -0.64], "N230": [-1.13, 2.09, 1.74], "N219": [-2.63, -0.64, -1.59], "Si181": [-1.76, 2.62, 0.19], "Si114": [1.95, 0.93, -2.42], "N222": [2.42, 2.06, -1.12], "N143": [1.55, 2.82, 1.59], "Si109": [-2.43, 1.02, -2.33], "N229": [-2.65, -2.3, 0.74], "N208": [3.6, 0.35, 0.55], "H142": [-0.23, -3.62, 0.84], "Si105": [-0.23, 1.52, -3.49], "Si113": [1.81, -2.12, -2.68], "Si166": [0.06, 3.42, 2.14], "Si112": [-2.25, -2.04, -2.67], "H144": [2.3, 3.5, 1.53], "Si161": [4.0, 1.79, -0.39], "N225": [-2.15, -3.59, -1.82], "N151": [1.86, -3.69, -1.9], "Si183": [-0.06, 4.55, -0.66], "H128": [2.15, 4.41, -1.25]}, "top, those over 0.1 Å from the start": {"H255": [0.0, 0.0, 0.0], "N224": [0.79, 0.35, 0.55], "H254": [0.06, 0.14, -2.14], "Si191": [2.25, -0.67, 0.14], "N248": [2.19, -0.81, -1.57], "Si114": [1.86, 0.89, -2.43], "N143": [1.52, 2.71, 1.59], "N208": [3.51, 0.38, 0.62], "H144": [2.32, 3.33, 1.58]}, "end, those over 0.1 Å from the start": {"H255": [-0.01, -0.05, 0.16], "N224": [0.81, 0.34, 0.64], "H254": [0.55, 0.93, -1.38], "Si192": [0.7, -0.56, 2.21], "Si163": [1.09, 1.98, -0.07], "N248": [2.11, -0.81, -1.55], "Si114": [1.79, 0.95, -2.34], "N143": [1.51, 2.69, 1.48], "N208": [3.51, 0.4, 0.59], "Si105": [-0.27, 1.61, -3.64], "H144": [2.31, 3.31, 1.44]}}, "run_times": ["r²SCAN relaxation in our DFT code (253 atoms): 48 s on 16 vCPUs (AMD EPYC).", "r²SCAN single point with a search for lower states in our DFT code, 4 runs (253 to 255 atoms): 81 to 331 s each on 16 vCPUs (AMD EPYC, Intel Xeon).", "sketches of the reaction's routes from a model of springs: 4 s on 2 vCPUs (AMD EPYC).", "searches for saddles and their ends with a learned potential, and not DFT (255 atoms): 19 s on one shared H100.", "r²SCAN single point in our DFT code, 2 runs (255 atoms): 54 to 124 s each on 16 vCPUs (Intel Xeon).", "r²SCAN relaxation of a reaction's end in our DFT code, 4 runs (255 atoms): 89 to 194 s each on 16 vCPUs (AMD EPYC, Intel Xeon).", "search of the reaction's routes with the learned potential PET-MAD (255 atoms): 682 s on 16 vCPUs (AMD EPYC).", "r²SCAN elastic band in our DFT code (255 atoms): 1,814 s on 16 vCPUs (Intel Xeon).", "HSE06 relaxation in our DFT code (253 atoms): 280 s on 16 vCPUs (AMD EPYC).", "HSE06 single point with a search for lower states in our DFT code, 4 runs (253 to 255 atoms): 389 to 1,055 s each on 32 vCPUs (AMD EPYC, Intel Xeon).", "HSE06 relaxation of a reaction's end in our DFT code, 2 runs (255 atoms): 210 to 235 s each on 16 vCPUs (AMD EPYC).", "HSE06 elastic band in our DFT code (255 atoms): 2,373 s on 32 vCPUs (AMD EPYC).", "HISS single point with a search for lower states in our DFT code, 4 runs (253 to 255 atoms): 376 to 1,421 s each on 32 vCPUs (AMD EPYC, Intel Xeon).", "RPBE single point with a search for lower states in our DFT code, 4 runs (253 to 255 atoms): 65 to 349 s each on 16 vCPUs (AMD EPYC, Intel Xeon).", "r²SCAN+rVV10 single point with a search for lower states in our DFT code, 4 runs (253 to 255 atoms): 123 to 330 s each on 16 vCPUs (AMD EPYC, AMD EPYC 9755, Intel Xeon).", "r²SCAN displacements of hydrogen in our DFT code, 3 runs (255 atoms): 351 to 910 s each on 16 vCPUs (AMD EPYC 9755, Intel Xeon)."]}